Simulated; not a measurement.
{"formula": "YPd7Si2", "space_group": "I4/mmm", "property": "Bader charges", "method": {"name": "r²SCAN, with Bader's analysis of the density", "program": "our DFT code", "known_error": "In our tests on over 100 crystals, our DFT code's and VASP's mean charges of an element differed by 0.01 e in the median, and by about 0.3 e at most, in perchlorates, where our DFT code's match a calculation with all the electrons."}, "notes": ["Sites are numbered by element in the order of the structure's list, and are given only where an element's atoms differ by 0.05 e or more.", "A Bader charge is not an oxidation state: in a salt it's usually smaller, and in an alloy it also counts how the atoms share the space.", "Our own script averages the atoms' charges, and gives any maximum of the density on a bond between two like atoms of a non-metal or metalloid to those atoms.", "Electrons between the atoms, as in an electride, count as an atom's unless the density has a maximum there."], "values": {"mean_charges_e": {"Y": 1.74, "Pd": -0.51, "Si": 0.92}, "charges_of_unlike_sites_e": {"Pd1": -0.64, "Pd2": -0.35, "Pd3": -0.56}, "mean_basin_volumes_Å3": {"Y": 13.2, "Pd": 18.1, "Si": 10.4}}, "structure": {"cell": {"a": 4.004, "c": 20.025}, "sites": [["Y", "2a", 0, 0, 0], ["Pd", "2b", 0, 0, 0.5], ["Pd", "4d", 0, 0.5, 0.25], ["Pd", "8g", 0, 0.5, 0.108], ["Si", "4e", 0, 0, 0.3244]], "relaxed_in": "r²SCAN", "starting_structure": "a calculated one from the Alexandria database"}, "ground_state": {"method": "r²SCAN", "program": "our DFT code", "energy_above_hull_meV_per_atom": 44, "magnetic_order": "none"}, "run_times": {"this_property": ["Our DFT code, r²SCAN single point with Bader charges (10 atoms, 675 k-points): 34 s on 4 vCPUs (AMD EPYC)."]}}